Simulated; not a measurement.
{"property": "capture of carriers at a defect's level", "host": "monoclinic HfO₂", "formula": "HfO2", "space_group": "P2_1/c", "defect": "Ag on a site of Hf", "symbol": "Ag_Hf", "level": "(+1/0)", "series": ["Capture at the levels of Ag_Hf in monoclinic HfO₂", "Capture at the (+1/0) level of Ag_Hf in monoclinic HfO₂, alone and with a neighbouring defect", "Capture at the (+1/0) level of defects on a site of Hf in monoclinic HfO₂", "Capture at the (+1/0) level of Ag on a cation's site, in several hosts"], "method": "Every value is calculated by DFT, and not measured, in our plane-wave PAW DFT code. Each is under its method's name: the screened hybrid HSE06; DD-r²SCAN, which is r²SCAN with a share of 1/ε∞ = 0.22 of unscreened exact exchange; the middle-range hybrid HISS; or plain r²SCAN, whose gap is too narrow. The cell has 144 sites, on r²SCAN's lattice, with one mean-value k-point and smooth cutoffs centred on 510 eV (HSE06 and HISS) and 540 eV (DD-r²SCAN and r²SCAN). Each charge's start came from a search of many sites, shapes and spins in r²SCAN and HSE06. HSE06 relaxed those starts. To find two states that a downhill path joins, one charge's structure is then given the other charge and relaxed. Each method relaxed both states at those spins, and followed each along the line through the minima, with closed shells kept unpolarised. Lower electronic states were searched for at both minima's structures, and not at the other points. The points take a looser SCF tolerance than the default, which moved a test's energy by under 0.2 meV. Where the carrier leaves its orbital on the defect, the difference of the two curves is extended as a straight line. Levels have Kumagai and Oba's correction (Phys. Rev. B 89, 195205), and count from that method's own band edges. The ions beyond the cell are added, as a second vibration that a point charge displaces, to the relaxation energies, Huang–Rhys factors, light, barriers and cross-sections. Cross-sections follow Alkauskas, Yan and Van de Walle (Phys. Rev. B 90, 075202), on each method's anharmonic curves. All take HSE06's electron–phonon coupling with the bands within 26 meV of the edge, uncorrected for the cell's charge, and a point charge's Sommerfeld factor at HSE06's harmonic mean mass. That analysis is by our own code. There is no spin–orbit coupling, dispersion term, vibrational entropy or narrowing of the gap by vibrations.", "lab_check": {"result": "This kind missed most of the marks that were set before it was compared with measurements. Only its levels passed. The figures are HSE06's, mostly for Si, Ge and GaN, and no gate oxide or silicon nitride was checked.", "levels": "Passed in HSE06 and DD-r²SCAN, and missed in the other two. 55 of 57 were found, and missed by 0.13 eV on average (10% of the gap), and by up to 0.67. DD-r²SCAN's missed by 0.13, HISS's by 0.18 and r²SCAN's by 0.28. Differences within a host missed by 0.14 eV, which is 90% of their mean size, though those over 0.2 eV had the right sign in 93% of pairs. The only three in oxides (Ga₂O₃ and ZnO) were all about 0.4 eV too shallow (34 to 71% of their depth). HSE06's gaps of GaN and AlN are 8% too narrow, and the other hybrids' 5 to 16% too wide. Oxides' gaps may be further off.", "relaxation_energies": "Missed. 20 were too large by 0.17 eV on average (53% of the measured mean), as an offset and not a factor, and the other hybrids' were larger still. In GaN about 0.07 eV of that comes from how the measured ones are defined. Changes within a host were good to 28%, and those over 0.1 eV had the right sign in 96% of pairs. Ten phonon energies were 37% too low, largely as they leave out the ions beyond the cell.", "light": "Missed. All 16 energies were too low, by 0.45 eV on average (17%; DD-r²SCAN's missed by 12% and HISS's by 11%) and by up to 1.3 in ZnO, though changes over 0.2 eV within a host all had the right sign. Ten widths in GaN were within 11% on average, but their order was unreliable.", "cross_sections": "Missed badly. 30 of 44 got a value. The 16 that release under three times their relaxation energy were off by a median factor of 10, and by up to 10⁵. The other 14 were off by a median factor of about 6,000, and by up to 10¹⁰ or more, nearly all too low, as were all 7 at attractive centres.", "barriers": "Missed. The cross-sections' own had a value for only 11, which missed by 0.02 eV on average, or as much as their size. Of the 16 classical barriers on the curves, 8 were under 0.1 eV, and the rest were 0.12 to 2.3 eV. So a high barrier or a small cross-section here doesn't show that the real capture is slow."}, "known_error": "A random sample, of 69 levels of 25 defects, was repeated in HSE06 in a cell about twice as large, at one k-point. In gaps over 2 eV the levels moved by 0.3% of the gap on average, the relaxation energies by 1.5% of their mean and the barriers by 5% of theirs. In narrower gaps those were 1.3%, 7% and 27%, the last mostly in a few cases. Cross-sections typically moved under twofold, but at worst by over 10⁵ (in Ge). By the later, fuller set of those repeats, about one in nine distances between the minima, and one in seven Huang–Rhys factors, moved by 10% or more. Searching 26 crossings in all coordinates changed their barriers by about 20% of their mean, and lowered 5 by over 0.1 eV. In a small cell, VASP's HSE06 repeated 172 sums of the two relaxation energies to 0.3% of their mean in the wider gaps, and to 0.5% in the narrower. In one more it ended in another electronic state, and was 55% higher. A barrier that rests on an extended curve is rough. Searching 47 defects again, with three times the random moves, found a state that was over 0.1 eV lower at 5 of their 154 stable charges (3%), all in oxides.", "definitions": "Q is the mass-weighted distance along the straight line from the higher charge's minimum (x = 0) to the lower's (x = 1). A charge's relaxation energy is its energy at the other's structure above its own minimum. Its phonon energy is from the cell's curvature along Q about that minimum, and its Huang–Rhys factor counts the phonons in its relaxation. A barrier on the curves is the least classical energy at which the two states meet, with the carrier at its band's edge. Tunnelling or a crossing off the line can make a real activation energy far lower, and a repulsive centre's field adds to it. Marcus's is (released − λ)²/4λ, for the mean relaxation energy λ, where the two are within twofold. A capture is inverted if it releases more than the final charge's relaxation energy. Light's energies are vertical ones, between the level and that band's edge. They're given where they lie in the gap and both charges keep the carrier on the defect, and don't show that it glows. A width is at half height, for a Gaussian. It takes one vibration along the line for all those in the cell, and so is narrower than they would give wherever soft and stiff ones both take part. A cross-section is for direct capture by many phonons alone, into one final structure, and is the coefficient over √(3kT/m), with the density-of-states mass. It leaves out capture through excited or hydrogen-like states, other vibrations, Auger capture and light, so a real one can be far larger. The carrier is taken to be in its band, though many oxides trap holes by themselves. A host's atom between the sites, with an empty site beside it, has sometimes just swung aside by about 1 Å, with its bonds whole. A small v is a vacancy.", "notes_with_values_in_HSE06_unless_they_name_another_method": ["In this host HSE06 traps a hole with no defect, about 0.11 eV from its band's edge. So a defect binds one only by as much as its level is deeper than that.", "Some of these results are doubtful; see the notes after them."], "band_gap_eV": {"HSE06": 5.72, "DD-r²SCAN": 6.58, "HISS": 6.58, "r²SCAN": 4.59}, "level_above_valence_band_eV": {"HSE06": 1.5, "DD-r²SCAN": 1.68, "HISS": 1.98, "r²SCAN": 0.46}, "distance_between_the_minima_u½Å": {"HSE06": 4.2, "DD-r²SCAN": 4.5, "HISS": 4.63, "r²SCAN": 4.15}, "longest_move_of_an_atom_Å": {"HSE06": 0.62, "DD-r²SCAN": 0.67, "HISS": 0.69, "r²SCAN": 0.63}, "part_of_each_relaxation_energy_from_ions_beyond_the_cell_eV": 0.28, "states": [{"charge": 1, "net_spin_μB": 0, "structure_in_HSE06": "One Ag lies 0.70 Å from a 7-fold site of Hf, with 4 O at 1.93 to 2.01 Å. Of the host's other atoms, these have drawn together: O–O from 2.79 to 1.45 Å.", "relaxation_is_a_rough_one_from_an_extended_curve_in": "HSE06, DD-r²SCAN and HISS", "relaxation_energy_eV": {"HSE06": 4.25, "DD-r²SCAN": 4.45, "HISS": 4.2}, "phonon_energy_meV": {"HSE06": 79, "DD-r²SCAN": 78, "HISS": 85}, "Huang_Rhys_factor": {"HSE06": 54.0, "DD-r²SCAN": 57.0, "HISS": 49.0}}, {"charge": 0, "net_spin_μB": 1, "structure_in_HSE06": "One Ag lies 0.71 Å from a 7-fold site of Hf, with 4 O at 1.93 to 2.01 Å.", "relaxation_energy_eV": {"HSE06": 1.54, "DD-r²SCAN": 1.69, "HISS": 1.56, "r²SCAN": 1.87}, "phonon_energy_meV": {"HSE06": 28, "DD-r²SCAN": 28, "HISS": 29}, "Huang_Rhys_factor": {"HSE06": 48.0, "DD-r²SCAN": 53.0, "HISS": 47.0}}], "electron_capture": {"reaction": "Ag_Hf(+1) + e⁻ → Ag_Hf(0)", "centre": "attractive", "energy_released_eV": {"HSE06": 4.22, "DD-r²SCAN": 4.9, "HISS": 4.6, "r²SCAN": 4.12}, "barrier_rests_on_an_extended_curve_in": "HSE06, DD-r²SCAN and HISS", "barrier_on_the_curves_eV": {"HSE06": 0.05, "DD-r²SCAN": 0.21, "HISS": "0.1 to 0.9, by where the extension begins"}, "emitted_light_eV": {"HSE06": 2.68, "DD-r²SCAN": 3.21, "HISS": 3.04, "r²SCAN": 2.25}, "no_cross_section": "No usable electron–phonon coupling was obtained."}, "hole_capture": {"reaction": "Ag_Hf(0) + h⁺ → Ag_Hf(+1)", "centre": "neutral", "energy_released_eV": {"HSE06": 1.5, "DD-r²SCAN": 1.68, "HISS": 1.98, "r²SCAN": 0.46}, "barrier_rests_on_an_extended_curve_in": "HSE06 and DD-r²SCAN", "barrier_on_the_curves_eV": {"HSE06": 0.38, "DD-r²SCAN": 0.37, "HISS": 0.39}, "absorbed_light_that_frees_the_carrier_eV": {"HSE06": 3.04, "DD-r²SCAN": 3.37, "HISS": 3.54, "r²SCAN": 2.33}, "no_cross_section": "No usable electron–phonon coupling was obtained."}, "agreement_between_methods": {"the_level_lies": {"in the gap's lower half": "HSE06, DD-r²SCAN, HISS and r²SCAN"}, "the_lower_barrier_on_the_curves_is": {"the electron's": "HSE06 and DD-r²SCAN"}, "the_electron's_capture_is": {"inverted": "HSE06, DD-r²SCAN and HISS"}, "the_hole's_capture_is": {"not inverted": "HSE06, DD-r²SCAN and HISS"}, "range_of_λ_among_the_hybrids_as_percent_of_its_mean": 6}, "atoms_in_HSE06": {"orbital_that_takes_the_carrier": "By Löwdin's projections at x = 0.5 and one k-point, which can make like atoms differ, it has 47% on O5 (mostly p) and 37% on O6 (mostly p), and 9% on the half of the atoms that is furthest from the defect.", "bonds_and_near_distances_that_change_most_Å_from_+1_to_0": ["O6–O5 1.449 → 2.365", "O5–Hf3 2.934 → 3.406", "O6–Hf3 2.225 → 2.066", "O6–Hf4 2.208 → 2.062", "Hf1–O5 2.245 → 2.101", "Hf2–O6 2.273 → 2.163"], "columns": "atom | place at x = 0, in Å from the defect's middle | move to x = 1, in Å | moments at x = 0 and 1, in μB | Bader charges likewise", "nearest_atoms": ["Ag1 | 0.00 0.00 0.00 | -0.01 -0.01 0.01 | 0.00 0.01 | 1.29 1.29", "O1 | -0.83 1.74 -0.10 | -0.02 -0.01 0.05 | 0.00 0.01 | -1.16 -1.16", "O2 | -1.46 -0.92 -0.96 | -0.03 -0.02 0.06 | 0.00 0.02 | -1.19 -1.18", "O3 | 0.97 -1.53 0.79 | 0.00 -0.01 0.00 | 0.00 0.00 | -1.24 -1.24", "O4 | 1.37 1.05 1.02 | 0.00 0.00 0.00 | 0.00 0.00 | -1.23 -1.23", "O5 | -0.34 0.65 -3.50 | -0.05 -0.01 0.61 | 0.00 0.73 | -0.71 -0.86", "Hf1 | -2.21 -0.42 -2.87 | 0.01 0.00 0.04 | 0.00 0.01 | 2.78 2.77", "Hf2 | 0.86 2.35 -3.21 | -0.04 -0.07 -0.04 | 0.00 0.00 | 2.74 2.77", "O6 | -0.27 1.22 -4.83 | 0.21 0.27 -0.24 | 0.00 0.17 | -0.77 -1.27", "Hf3 | 1.22 -0.04 -5.89 | -0.06 0.08 0.03 | 0.00 0.00 | 2.78 2.78", "Hf4 | -1.85 2.66 -5.39 | 0.10 -0.03 -0.01 | 0.00 0.00 | 2.76 2.77", "O7 | 0.33 0.83 -7.59 | 0.06 -0.10 -0.14 | 0.00 0.01 | -1.37 -1.36"]}, "curves_in_HSE06": {"columns": "x | Q in u½Å | the cell's energy in eV above its own minimum, of Ag_Hf(+1) | of Ag_Hf(0). Brackets mark a point that the curve leaves out, as one charge's electrons are changing their state there or before it, and a dash one that wasn't obtained.", "points": ["-0.35 | -1.46 | 2.661 | (3.932)", "-0.28 | -1.15 | 1.448 | (2.716)", "-0.20 | -0.82 | 0.631 | (1.896)", "-0.13 | -0.55 | 0.257 | (1.519)", "0.00 | 0.00 | 0.000 | (1.256)", "0.17 | 0.70 | 0.256 | (1.497)", "0.33 | 1.40 | 0.798 | 1.246", "0.50 | 2.10 | 1.389 | 0.577", "0.67 | 2.80 | (1.870) | 0.216", "0.83 | 3.50 | (2.167) | 0.047", "1.00 | 4.20 | (2.326) | 0.000", "1.28 | 5.37 | (2.499) | 0.117", "1.63 | 6.85 | (2.909) | 0.623", "1.93 | 8.11 | – | 1.418", "2.24 | 9.40 | – | 2.585"]}, "repeats": {"HSE06_in_96_sites_at_one_k_point": {"note": "A relaxation energy is a rough one, from an extended curve.", "level_above_valence_band_eV": 1.47, "distance_u½Å": 4.21, "relaxation_energies_eV": [4.3, 1.54], "barriers_eV": {"electron": 0.05}}, "HSE06_in_288_sites_at_one_k_point": {"note": "An atom ended 0.3 Å from its start. A relaxation energy is a rough one, from an extended curve.", "level_above_valence_band_eV": 1.49, "distance_u½Å": 4.33, "relaxation_energies_eV": [4.26, 1.53], "barriers_eV": {"electron": 0.05}}}, "host_crystal": {"primitive_cell_Å": ["5.1136 0.0000 -0.0068", "0.0000 5.1816 0.0000", "-0.8647 0.0000 5.2237"], "supercell_matrix": [[-1, 2, -1], [1, 2, 1], [2, -1, -1]], "nearest_image_Å": 12.4, "means_over_directions_in_r²SCAN": {"optical_permittivity": 4.55, "static_permittivity": 17.6, "mean_longitudinal_optical_phonon_meV": 83}, "masses_of_one_band_and_valley_in_HSE06": {"electron": {"density_of_states": 1.6, "harmonic_mean": 1.3}, "hole": {"density_of_states": 3.1, "harmonic_mean": 2.7}}}, "notes_on_the_results": {"notes_with_values_in_HSE06_unless_they_name_another_method": ["Ag_Hf(0) is never the lowest charge (a negative U), by at least 0.20 eV: +1 and -1 are equal at 1.30 eV from the valence band's edge.", "In HSE06, DD-r²SCAN and HISS the carrier changes its orbital on the defect between the minima. The curves keep to one orbital, so barriers beyond that change are less sure.", "In HSE06, DD-r²SCAN and HISS an atom moves by over 0.6 Å, so one straight vibration describes the change only roughly.", "In r²SCAN the two states didn't keep one localised orbital and their own minima along the line, so there are no curves."]}, "run_times": ["HSE06 relaxation and search for lower electronic states in our DFT code, 2 runs (144 atoms): 33 to 39 s each on one H200.", "HSE06 relaxation and search for lower electronic states in our DFT code (144 atoms): 36 s on one H100.", "HSE06 in our DFT code: both charges' relaxations, the points of both curves, and the searches for lower electronic states, 3 runs (96 to 288 atoms): 246 to 1,201 s each on one H200.", "HSE06 relaxation of the perfect supercell, and band edges in the primitive cell, in our DFT code, 3 runs (96 to 288 atoms): 12 to 42 s each on one H200.", "HSE06 electron–phonon couplings with the band edges in our DFT code, 2 runs (144 to 288 atoms): 67 to 263 s each on one H200.", "DD-r²SCAN in our DFT code: both charges' relaxations, the points of both curves, and the searches for lower electronic states (144 atoms): 408 s on one H200.", "DD-r²SCAN relaxation of the perfect supercell, and band edges in the primitive cell, in our DFT code (144 atoms): 17 s on one H200.", "HISS in our DFT code: both charges' relaxations, the points of both curves, and the searches for lower electronic states (144 atoms): 415 s on one H200.", "HISS relaxation of the perfect supercell, and band edges in the primitive cell, in our DFT code (144 atoms): 49 s on one H200.", "r²SCAN in our DFT code: both charges' relaxations, the points of both curves, and the searches for lower electronic states (144 atoms): 978 s on 32 vCPUs (AMD EPYC).", "r²SCAN relaxation of the perfect supercell, and band edges in the primitive cell, in our DFT code (144 atoms): 20 s on 32 vCPUs (AMD EPYC)."]}